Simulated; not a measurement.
{"formula": "YPtAl", "space_group": "P2_1/m", "property": "Bader charges", "method": {"name": "r²SCAN, with Bader's analysis of the density", "program": "our DFT code", "known_error": "In our tests on over 100 crystals, our DFT code's and VASP's mean charges of an element differed by 0.01 e in the median, and by about 0.3 e at most, in perchlorates, where our DFT code's match a calculation with all the electrons."}, "notes": ["Sites are numbered by element in the order of the structure's list, and are given only where an element's atoms differ by 0.05 e or more.", "A Bader charge is not an oxidation state: in a salt it's usually smaller, and in an alloy it also counts how the atoms share the space.", "Our own script averages the atoms' charges, and gives any maximum of the density on a bond between two like atoms of a non-metal or metalloid to those atoms.", "Electrons between the atoms, as in an electride, count as an atom's unless the density has a maximum there.", "The values leave out spin–orbit coupling."], "caution": "The crystal's structure or ground state is in some doubt; see the notes after the results.", "structure": {"cell": {"a": 7.019, "b": 4.266, "c": 11.835, "beta": 91.27}, "sites": [["Y", "2e", 0.0256, 0.25, 0.3745], ["Y", "2e", 0.1536, 0.25, 0.0806], ["Y", "2e", 0.5295, 0.25, 0.292], ["Pt", "2e", 0.2758, 0.25, 0.5723], ["Pt", "2e", 0.729, 0.25, 0.0916], ["Pt", "2e", 0.7631, 0.25, 0.7563], ["Al", "2e", 0.1421, 0.25, 0.7975], ["Al", "2e", 0.5046, 0.25, 0.9167], ["Al", "2e", 0.6471, 0.25, 0.5434]], "relaxed_in": "r²SCAN", "starting_structure": "a calculated one from the Alexandria database"}, "values": {"mean_charges_e": {"Y": 1.71, "Pt": -3.18, "Al": 1.47}, "charges_of_unlike_sites_e": {"Pt1": -3.07, "Pt2": -3.5, "Pt3": -2.98, "Al1": 1.33, "Al2": 1.56, "Al3": 1.53}, "mean_basin_volumes_Å3": {"Y": 15.1, "Pt": 34.3, "Al": 9.6}}, "ground_state": {"method": "r²SCAN", "program": "our DFT code", "energy_above_hull_meV_per_atom": 26, "magnetic_order": "none"}, "notes_on_the_results": {"notes": ["The remaining notes are on the crystal's structure and ground state.", "The crystal lies 26 meV per atom above another structure of this formula, one from the Materials Project in space group Pnma."]}, "run_times": {"this_property": ["Our DFT code, r²SCAN single point with Bader charges (18 atoms, 240 k-points): 60 s on 16 vCPUs (Intel Xeon)."]}}